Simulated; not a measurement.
{"formula": "ZrW2O8", "space_group": "P2_13", "property": "the elastic constants, and the bulk, shear and Young's moduli", "method": {"name": "small strains, starting from the crystal as relaxed in LAK", "program": "VASP 6.6.1", "run_in": "LAK", "as_run": ["VASP strained the relaxed crystal, in LAK."], "in_general": "The cell is strained slightly along each independent direction, its atoms are relaxed, and the elastic constants are read from the stresses, in the ground state's own method and magnetic order. The moduli are Hill's means for a dense polycrystal at 0 K. They say how a perfect crystal gives at first, and nothing of when it yields or breaks. Our DFT code, VASP or ABINIT gives the forces and stresses, and our own scripts fit the constants to them. Outside our DFT code they also relax the atoms, and they correct VASP's stress for its cutoff."}, "notes": ["VASP strained the relaxed crystal, in LAK."], "values": {"bulk_modulus_in_GPa": null, "shear_modulus_in_GPa": null, "Young's_modulus_in_GPa": null}, "structure": {"cell": {"a": 9.24}, "sites": [["Zr", "4a", 0.2517, 0.2517, 0.2517], ["W", "4a", 0.5888, 0.5888, 0.5888], ["W", "4a", 0.85, 0.85, 0.85], ["O", "4a", 0.4814, 0.4814, 0.4814], ["O", "4a", 0.7414, 0.7414, 0.7414], ["O", "12b", 0.0366, 0.8072, 0.8173], ["O", "12b", 0.0444, 0.3038, 0.1854]], "relaxed_in": "LAK", "starting_structure": "a measured one from the Crystallography Open Database"}, "notes_on_the_results": {"notes": ["Stiffness: no result. A strained cell's calculation didn't finish."]}, "run_times": {"this_calculation": ["The learned potential PET-OMat, finite-difference Hessian to precondition DFT's relaxation, 2 runs (44 atoms): 18 to 19 s each on 4 vCPUs (AMD EPYC).", "VASP, LAK relaxation in a fixed cell for the elastic constants (44 atoms, 32 k-points, 13 steps): 6.1 h on 32 vCPUs (AMD EPYC).", "VASP, LAK relaxation in a fixed cell for the elastic constants, unfinished (44 atoms, 32 k-points): 10 h on 32 vCPUs (AMD EPYC).", "Together these used 515 vCPU-hours."]}}